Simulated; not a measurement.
{"material": "I4/mcm W₅Si₃(101) on P2₁/c MoO₂(10-1)", "family": "joints between two conductors", "design": {"substrate": "MoO2", "film": "W5Si3", "fit": 1}, "method": "One abrupt interface between two stoichiometric slabs in vacuum, at 0 K, with the film strained to the substrate. Indices are on the axes of each space group's standard setting. Each crystal was relaxed beforehand in r²SCAN+rVV10 in VASP. The learned potential PET-MAD ranked its faces and endings, and with D3 chose the arrangement, and but for magnetic metals and some other magnets set the film's thinning and inner displacements and each slab's far face, which DFT holds as they are. r²SCAN+rVV10 in our DFT code (PAW, 480 eV, dipole correction) relaxed up to 6 Å on each side of the interface, and the same atoms of each slab alone, for up to three pairs of endings. The values are those of the pair with the highest work of separation less the cost of its two cuts, which is the potential's less what the bare slabs gain in DFT.", "check_against_measurements": {"summary": "The works were compared with published values for 30 pairs. The 6 pairs of solid elements, whose values rest on estimated surface energies, were 0.27 J/m² off (root mean square), but the 24 of a metal on a carbide, nitride or boride, mostly measured as liquid drops and then raised by 28% (the median by which the solid metals' calculated surface energies exceed their liquids' measured surface tensions), were 1.3 J/m² too high on average, and their differences hardly beat predicting none (1.15 against 1.26 J/m²). The work functions of 41 faces, nearly all of elements, were 0.31 eV off, and 0.11 eV too low on average. Works between other compounds, and the distance, are unchecked. About a fifth of the library was added after this comparison: most of its magnets, ordered alloys and semimetals, every crystal of over 24 atoms, and those with Pr, Nd or a noble gas.", "properties": {"work of separation": {"bar": "missed, with an error in a change of 1.18 J/m², against a bar of 0.45 and 1.44 for predicting no change", "least_change_taken_as_resolved": "1.45 J/m²"}, "contact potential": {"bar": "missed, with an error in a change of 0.41 eV, against a bar of 0.30 and 0.82 for predicting no change", "least_change_taken_as_resolved": "0.45 eV"}}}, "warnings": ["MoO₂ is taken to have no magnetic order, and so has no spin here, whether or not r²SCAN would give it a moment.", "Nothing tests how far the two crystals would react in time, or whether this interface could be grown. Other faces, endings or oxygen contents can give very different values."], "caution": "Some of these results are doubtful; see the notes after them.", "substrate": {"formula": "MoO2", "space_group": "P2_1/c", "lattice_lengths_A": [5.534, 4.865, 5.636], "face": "(10-1)", "cells_in_the_ending": 1, "outer_planes_before_relaxing": "O₂, Mo₂ at 1.1 Å, O₂ at 2.2 Å, O₂ at 2.5 Å (the cut goes through a plane of O₃, and leaves it partly filled, with O₂)", "on_the_relaxed_bare_face": "each element's outermost atom lies at a depth of 0.0 Å for O and 1.2 Å for Mo", "bare_work_function_eV": 4.84}, "film": {"formula": "W5Si3", "space_group": "I4/mcm", "lattice_lengths_A": [9.595, 9.595, 4.925], "face": "(101)", "cells_in_the_ending": 1, "outer_planes_before_relaxing": "W, WSi at 0.5 Å, W₂Si at 0.8 Å, Si at 1.1 Å", "on_the_relaxed_bare_face": "each element's outermost atom lies at a depth of 0.0 Å for Si and 0.1 Å for W", "note": "The lattice lengths are the unstrained crystal's, and the bare levels the strained film's.", "bare_work_function_eV": 4.7}, "fit": "1 cell of W₅Si₃(101) on 2 of MoO₂(10-1), with [11-1] along [111], in 54.2 Å² and 108 atoms; the film is strained by +3.3% and +1.4% in the plane and −1.6% along its normal", "values": {"work_of_separation_J_per_m2": 2.74, "shortest_distance_across_A": 1.73, "contact_potential_eV": -0.14}, "standard_errors": {"work_of_separation_J_per_m2": 0.08, "contact_potential_eV": 0.11, "shortest_distance_across_A": 0.03}, "definitions": {"work_of_separation_J_per_m2": "The energy to part the interface into two relaxed slabs, with the film still strained.", "shortest_distance_across_A": "The shortest distance between an atom of the substrate and one of the film.", "contact_potential_eV": "The film's work function less the substrate's, on the bare faces that join.", "standard_errors": "Rough allowances for tied endings, a field in a slab, charge in r²SCAN's bands or a semimetal's gap on the k-mesh. They aren't statistical, and leave out the method's own error."}, "search": ["the learned potential PET-MAD, with D3's dispersion, relaxed 96 placings of 3 pairs of endings, and has a work of separation of 2.38 J/m² for this one", "MoO₂ ends, before relaxing and in one cell of its face, in O₂, Mo₂ at 1.1 Å, O₂ at 2.2 Å, O₂ at 2.5 Å (the cut goes through a plane of O₃, and leaves it partly filled, with O₂)", "W₅Si₃ ends, before relaxing and in one cell of its face, in W, WSi at 0.5 Å, W₂Si at 0.8 Å, Si at 1.1 Å"], "other_endings": ["in the same DFT with W₅Si₃ ending in W, W at 0.7 Å, WSi at 1.2 Å, W₂Si at 1.5 Å, which ranks 0.05 J/m² behind: contact potential −0.36 eV and work of separation 2.90 J/m², with a bare work function of 4.47 eV for W₅Si₃ and Si–O nearest across (its joined cell's furthest atom, of O, moved 0.55 Å; less sure, for a rearranged bare slab)", "in the same DFT with W₅Si₃ ending in WSi, W₂Si at 0.4 Å, Si at 0.7 Å, W at 1.1 Å, which ranks 0.40 J/m² behind: contact potential −0.25 eV and work of separation 2.55 J/m², with a bare work function of 4.59 eV for W₅Si₃ and Si–O nearest across (its joined cell's furthest atom, of O, moved 0.71 Å; less sure, for a rearranged bare slab)", "another pair of endings ties with the first, in this ranking or in the potential's alone, so its values could have come first"], "bonding": "shortest distance across 1.73 Å (Si–O, the film's atom first); contacts within 1.17 times their covalent radii and 0.7 Å of both atoms' shortest: Si–O 1.8 per nm² at 1.73 Å, W–O 9.2 per nm² at 1.99–2.30 Å, W–Mo 1.8 per nm² at 2.76 Å, Si–Mo 1.8 per nm² at 2.94 Å", "structure": {"cell_A": [[4.865, 5.569, 0.0], [-4.865, 5.569, 0.0], [0.0, 0.0, 38.4]], "symbols": "O O Mo Mo O O O O Mo Mo O O O O Mo Mo O O O O Mo Mo O O O O Mo Mo O O O O Mo Mo O O O O Mo Mo O O O O Mo Mo O O O O Mo Mo O O O O Mo Mo O O W Si W W Si W Si W W Si W W Si W Si W W Si W W Si W Si W W Si W W Si W Si W W Si W W Si W Si W W Si W W Si W Si W", "substrate_atoms": 60, "positions_from_the_learned_potential_A": [[2.5, 3.88, 6.92], [-1.86, 6.76, 7.22], [2.45, 5.24, 8.24], [-2.36, 8.21, 8.38], [-3.52, 6.73, 9.11], [1.3, 3.98, 9.27], [3.79, 5.32, 9.53], [-1.0, 8.2, 9.66], [0.01, 1.04, 10.64], [-0.04, 9.7, 10.77], [0.97, 2.56, 11.62], [1.08, 5.42, 11.78], [-1.38, 6.77, 11.96], [3.4, 4.05, 12.12], [-2.47, 8.04, 13.02], [-2.39, 5.57, 13.19], [1.42, 4.0, 14.02], [-3.55, 6.86, 14.15], [-1.1, 8.2, 14.43], [3.86, 5.48, 14.57], [0.06, 3.9, 15.45], [-0.03, 7.0, 15.6], [1.04, 5.43, 16.38], [1.19, 2.71, 16.52], [-1.26, 9.64, 16.93], [-1.35, 6.95, 17.07], [2.39, 5.33, 17.96], [2.43, 2.87, 17.99], [-3.56, 6.86, 18.62], [0.89, 4.17, 18.72], [-2.36, 3.88, 6.92], [3.0, 6.76, 7.22], [-2.42, 5.24, 8.24], [2.5, 8.21, 8.38], [1.34, 6.73, 9.11], [1.3, 9.55, 9.27], [-1.08, 5.32, 9.53], [-1.0, 2.63, 9.66], [0.01, 6.61, 10.64], [-0.04, 4.14, 10.77], [0.97, 8.13, 11.62], [-3.78, 5.42, 11.78], [3.49, 6.77, 11.96], [-1.46, 4.05, 12.12], [2.39, 8.04, 13.02], [2.47, 5.57, 13.19], [-3.44, 3.99, 14.01], [1.31, 6.85, 14.15], [-1.11, 2.62, 14.44], [-1.02, 5.47, 14.59], [0.06, 9.48, 15.45], [-0.03, 1.41, 15.61], [-3.79, 5.45, 16.31], [1.21, 8.24, 16.48], [-1.26, 4.0, 16.94], [3.5, 6.85, 17.06], [-2.41, 5.31, 17.93], [2.4, 8.37, 18.02], [1.04, 6.76, 18.69], [0.97, 9.68, 18.52], [0.17, 8.2, 31.48], [0.73, 3.39, 31.33], [-1.86, 3.91, 31.05], [-2.27, 7.18, 31.21], [2.41, 6.93, 31.35], [3.1, 4.43, 30.8], [-4.12, 5.11, 31.06], [0.22, 5.73, 30.38], [-0.33, 1.54, 29.83], [-0.87, 7.89, 29.18], [1.61, 8.42, 29.12], [-2.53, 5.86, 29.1], [2.35, 5.92, 28.97], [1.61, 3.3, 28.82], [-0.87, 3.79, 28.64], [-0.35, 10.21, 28.24], [0.14, 5.95, 27.61], [0.7, 1.22, 27.26], [3.08, 7.28, 26.97], [-2.54, 4.72, 26.87], [2.34, 4.72, 26.83], [-1.8, 7.71, 26.74], [0.69, 8.21, 26.51], [0.16, 3.45, 26.1], [-0.35, 10.36, 25.46], [-0.89, 5.59, 25.04], [1.6, 6.1, 24.81], [-2.53, 3.53, 24.71], [2.34, 3.53, 24.71], [-3.26, 6.54, 24.6], [-0.88, 1.48, 24.35], [-0.34, 7.86, 23.93], [0.16, 3.64, 23.32], [0.71, 10.0, 22.92], [3.06, 4.99, 22.73], [2.33, 7.95, 22.54], [-2.55, 7.92, 22.56], [-1.76, 5.4, 22.45], [0.71, 5.9, 22.19], [0.15, 1.13, 21.86], [-0.46, 8.04, 21.19], [-0.85, 3.23, 20.79], [1.7, 3.84, 20.56], [2.27, 6.76, 20.29], [-2.75, 6.82, 20.17], [-3.22, 4.17, 20.4], [4.02, 4.89, 20.23], [-0.45, 5.64, 19.84]], "relaxed_positions_A": [[2.5, 3.88, 6.92], [-1.86, 6.76, 7.22], [2.45, 5.24, 8.24], [-2.36, 8.21, 8.38], [-3.52, 6.73, 9.11], [1.3, 3.98, 9.27], [3.79, 5.32, 9.53], [-1.0, 8.2, 9.66], [0.01, 1.04, 10.64], [-0.04, 9.7, 10.77], [0.97, 2.56, 11.62], [1.08, 5.42, 11.78], [-1.38, 6.77, 11.96], [3.4, 4.05, 12.12], [-2.47, 8.04, 13.02], [-2.39, 5.57, 13.19], [1.43, 4.0, 14.03], [-3.55, 6.86, 14.16], [-1.1, 8.21, 14.43], [3.88, 5.49, 14.56], [0.05, 3.9, 15.45], [-0.05, 7.01, 15.61], [1.03, 5.44, 16.4], [1.21, 2.72, 16.51], [-1.25, 9.65, 16.93], [-1.36, 6.96, 17.03], [2.37, 5.33, 17.91], [2.42, 2.9, 18.0], [-3.51, 6.86, 18.65], [0.89, 4.16, 18.75], [-2.36, 3.88, 6.92], [3.0, 6.76, 7.22], [-2.42, 5.24, 8.24], [2.5, 8.21, 8.38], [1.34, 6.73, 9.11], [1.3, 9.55, 9.27], [-1.08, 5.32, 9.53], [-1.0, 2.63, 9.66], [0.01, 6.61, 10.64], [-0.04, 4.14, 10.77], [0.97, 8.13, 11.62], [-3.78, 5.42, 11.78], [3.49, 6.77, 11.96], [-1.46, 4.05, 12.12], [2.39, 8.04, 13.02], [2.47, 5.57, 13.19], [-3.43, 3.99, 14.03], [1.32, 6.85, 14.16], [-1.1, 2.63, 14.43], [-1.0, 5.47, 14.58], [0.05, 9.5, 15.46], [-0.04, 1.42, 15.62], [-3.8, 5.47, 16.32], [1.21, 8.25, 16.48], [-1.27, 3.99, 16.96], [3.49, 6.87, 17.03], [-2.37, 5.31, 17.93], [2.39, 8.37, 18.02], [1.03, 6.76, 18.7], [1.0, 9.75, 18.57], [0.17, 8.21, 31.54], [0.72, 3.41, 31.38], [-1.86, 3.92, 31.1], [-2.28, 7.2, 31.26], [2.4, 6.94, 31.4], [3.09, 4.44, 30.85], [-4.13, 5.13, 31.12], [0.22, 5.75, 30.44], [-0.33, 1.56, 29.89], [-0.88, 7.91, 29.24], [1.6, 8.43, 29.18], [-2.54, 5.87, 29.15], [2.34, 5.93, 29.03], [1.61, 3.32, 28.88], [-0.88, 3.81, 28.69], [-0.36, 10.22, 28.29], [0.14, 5.96, 27.67], [0.69, 1.23, 27.31], [3.07, 7.3, 27.02], [-2.55, 4.73, 26.92], [2.33, 4.74, 26.89], [-1.81, 7.72, 26.8], [0.69, 8.23, 26.56], [0.15, 3.46, 26.15], [-0.36, 10.37, 25.51], [-0.89, 5.61, 25.1], [1.58, 6.14, 24.87], [-2.53, 3.55, 24.74], [2.33, 3.55, 24.75], [-3.3, 6.57, 24.67], [-0.9, 1.5, 24.39], [-0.35, 7.87, 24.03], [0.15, 3.68, 23.34], [0.72, 10.01, 22.92], [3.1, 4.98, 22.79], [2.32, 7.93, 22.55], [-2.52, 7.94, 22.59], [-1.73, 5.45, 22.5], [0.74, 5.91, 22.2], [0.19, 1.19, 21.91], [-0.45, 8.06, 21.21], [-0.86, 3.28, 20.85], [1.68, 3.86, 20.6], [2.34, 6.77, 20.26], [-2.72, 6.84, 20.19], [-3.18, 4.18, 20.43], [4.06, 4.89, 20.28], [-0.43, 5.68, 19.86]], "largest_force_eV_per_A": 0.053}, "notes_on_the_results": {"warnings": ["Alone, the slab of MoO₂ has rearranged, moving an atom of O by 1.2 Å. Its bare levels are that slab's, and the work is measured against it."]}, "run_times": ["structure search with the learned potential PET-MAD and D3 (108 atoms): 389 s on 16 vCPUs (AMD EPYC).", "r²SCAN+rVV10 relaxation of a slab in our DFT code, 7 runs (48 to 108 atoms): 59 to 213 s each on 16 vCPUs (AMD EPYC, Intel Xeon).", "r²SCAN+rVV10 single point of a slab in our DFT code, 7 runs (48 to 108 atoms): 27 to 348 s each on 16 vCPUs (AMD EPYC, Intel Xeon)."]}